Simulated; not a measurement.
{"formula": "Zn4BeS5", "space_group": "I-4m2", "property": "point defect", "of": {"defect": "interstitial Zn"}, "method": {"name": "HSE06 supercell at one k-point, with the atoms held where r²SCAN left them after a search in PBEsol, and corrected for its size", "program": "VASP 6.6.1, with our DFT code for the band gap and the permittivities, and pydefect 0.10.1 for the correction", "known_error": "This sort of defect wasn't checked systematically, but donors' levels deeper than 0.1 eV were 0.3 eV from measured ones on average, and anion vacancies' 0.5 eV."}, "notes": ["Charges from +2 to 0 were calculated, in a supercell of 90 atoms whose images lie 11.2 Å apart. There, at one mean-value k-point, away from Γ, VASP relaxed 20 defect structures with PBEsol, and then, with r²SCAN, the best at each charge that the defect held. A relaxation stops, often at its first step in the second functional, once it is predicted to gain under 4 meV more in the first or 8 meV in the second, and that gain is counted. One that runs out of steps may have up to 50 meV left. The size correction (after Kumagai and Oba) uses a static permittivity of 8.2 to 8.5 by axis.", "VASP then ran HSE06 on six of the defect's structures and on the perfect cell, with the atoms held. Those are the states that were stable in r²SCAN or might become so, and the hybrid hasn't tested any other charge. The valence-band top is the perfect cell's highest level, moved by r²SCAN's step from its k-point to the true top, and the gap of 3.8 eV is HSE06's by our DFT code.", "Only its likeliest places were calculated, so a lower one may have been missed. Only the nearest neighbours are listed, so longer bonds may be left out.", "The remaining notes are on the crystal's structure and ground state.", "The gap in r²SCAN is typically 20 to 30% too narrow, by our tests."], "caution": "Some of these results are doubtful; see the notes after them.", "values": {"host_band_gap_eV": 3.75, "stable_charges": [2, 0], "further_charges_may_be_stable": true, "transition_levels": [{"charges": "+2/0", "above_valence_band_eV": 2.79, "below_conduction_band_eV": 0.97}]}, "structure": {"cell": {"a": 3.726, "c": 26.625}, "sites": [["Zn", "4e", 0, 0, 0.1981], ["Zn", "4e", 0, 0, 0.4057], ["Be", "2a", 0, 0, 0], ["S", "2c", 0, 0.5, 0.25], ["S", "4f", 0, 0.5, 0.042], ["S", "4f", 0, 0.5, 0.6462]], "relaxed_in": "r²SCAN", "starting_structure": "a calculated one, made by putting other elements into a structure from the Materials Project or the Crystallography Open Database and relaxing it with the learned potential PET-OMat"}, "ground_state": {"method": "r²SCAN", "program": "our DFT code", "energy_above_hull_meV_per_atom": 22, "magnetic_order": "none"}, "notes_on_the_results": {"notes": ["As the Fermi level rises through the gap, the defect's charge goes from +2 to 0. (+2/0) lies 2.79 eV above the valence-band top and 0.97 eV below the conduction-band bottom. It takes more than one electron at once (negative U), and there the charge +1 lies 0.28 eV higher. No negative state was found to be stable in the gap.", "Counting from the valence-band top, the study from r²SCAN's energies, in the same gap, has (+2/0) at 2.76 eV.", "At a charge of +2, it has 4 S at 2.27 to 2.43 Å, and one Be atom has moved 2.7 Å away from it. At a charge of 0, it has 4 S at 2.28 to 2.69 Å, 1 Be at 2.30 Å and 1 Zn at 2.62 Å, and one Be atom has moved 2.1 Å away from it.", "Where this defect's charge is +2, an atom has left its site, or a carrier lies some way off, so the defect has no clear centre. The size correction's point charge is then put at whichever of several places, among the defect's parts, makes the correction largest. One point charge describes so extended a defect only roughly, so that energy and its levels are less sure.", "No run was made at a negative charge, since the search stops where PBEsol shows no level of the defect's own for more electrons, so such a state isn't ruled out. At charges of +2 and 0, seven of the structures began with this Zn exchanged with a nearby Be, or in a further void, between cations. Low-lying results were relaxed at neighbouring charges too. The promising ones were relaxed with r²SCAN too, and were to count only where they lay over 0.05 eV below the best other structure. In VASP's runs with r²SCAN, those led to a lower structure than the rest of the search did, by 0.76 eV at +2, 0.35 eV at +1 and 0.44 eV at 0. At +1 and 0 the hybrid was run both on the best of those structures and on the best other one, and took the lower by its own energies. At +2, +1 and 0 this Zn has taken the place of one Be, and lies 0.19 to 0.39 Å from that site. So the defect is there really Zn on Be's site, with an interstitial Be 2.30 to 2.84 Å away. At +2 that Be has 4 S at 2.13 Å. No barrier between the forms was calculated, so a higher one may persist, with other levels. The distortions that might trap a carrier at +2 were sought only on the Zn and the atoms nearest it, which needn't include the displaced Be. Once this Zn has the site of one Be, and that atom lies about 4.0 Å away or more, the two are taken as separate defects, and aren't counted here. Those may together cost less.", "HSE06 often makes so wide a gap too narrow, by a few tenths of an eV or, in the widest, by over 2 eV, so levels may lie further from one edge or both than is given, and one just inside the true gap may be missed."]}, "run_times": {"this_property": ["Our DFT code, r²SCAN single point (10 atoms, 49 k-points): 4 s on 4 vCPUs (Intel Xeon 6975P-C).", "Our DFT code, HSE06 single point with band energies (10 atoms, 25 k-points, bands at 3 k-points): 27 s on 16 vCPUs (AMD EPYC).", "Our DFT code, r²SCAN single point with band energies (10 atoms, 144 k-points, bands at 4 k-points): 11 s on 4 vCPUs (AMD EPYC).", "Our DFT code, r²SCAN DFPT Γ-point phonons, permittivity and Born charges with their ground state (10 atoms, 49 k-points, further k-points of its own for the field's response): 24 s on 16 vCPUs (AMD EPYC).", "pydefect, finite-size charge corrections, 24 runs: 2 to 7 s each on 4 vCPUs, summing to 78 s.", "Its runs, timed or not, include those on the perfect crystal, and the semilocal search for the defect's structures."]}}